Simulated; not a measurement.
{"material": "amorphous Si₆₁Ba₂₆La₁₃ oxynitride with 13% N", "nominal_atomic_percent": {"Ba": 10.11, "La": 5.05, "N": 7.95, "O": 53.18, "Si": 23.71}, "how_its_cells_were_made": "The learned potential PET-MAD-S 1.6 cooled 6 melts of about 100 atoms (starting temperature 4000 to 4400 K) at 88 to 97 K/ps, with its pressure corrected to DFT's, to 45% of their starting temperature, and then to 300 K in a few ps. VASP, in r²SCAN+rVV10 without spin, then relaxed each glass's atoms and volume at 0 K. Springs kept the hot anions from pairing. So fast a quench leaves more disorder than a real glass has, and the composition may really crystallise or unmix.", "cell": "Number 1 of 6. One cell's values scatter about the glass's.", "atoms_in_the_cell": {"Ba": 10, "La": 6, "N": 8, "O": 55, "Si": 24}, "structure": {"method": "A learned potential's quench, last relaxed in r²SCAN+rVV10 by our DFT code.", "cubic_cell_side_angstrom": 11.689, "positions_angstrom": {"Ba": [[1.67, 6.26, 7.68], [8.75, 8.62, 7.13], [1.98, 1.67, 1.25], [6.13, 5.74, 8.78], [1.59, 9.34, 1.73], [11.41, 2.63, 9.64], [2.22, 5.68, 11.64], [9.36, 6.29, 3.09], [5.22, 0.06, 8.02], [9.0, 2.13, 5.2]], "La": [[6.3, 2.31, 11.32], [0.81, 11.39, 6.78], [3.45, 2.77, 5.65], [7.62, 9.54, 0.62], [5.36, 0.58, 3.35], [5.1, 8.19, 2.95]], "N": [[5.09, 3.17, 3.7], [9.77, 11.47, 11.35], [4.07, 0.4, 5.28], [4.96, 6.47, 11.49], [5.95, 4.42, 1.65], [8.31, 0.1, 1.96], [2.59, 10.51, 8.83], [11.14, 4.71, 7.75]], "O": [[5.2, 9.04, 0.82], [9.62, 8.53, 1.24], [10.28, 1.91, 1.16], [4.37, 2.17, 10.31], [4.38, 8.9, 10.06], [2.81, 7.34, 2.93], [6.8, 9.87, 2.99], [9.53, 4.43, 0.74], [5.03, 4.55, 6.51], [4.74, 1.9, 1.4], [9.42, 4.48, 9.8], [3.72, 10.4, 3.17], [9.7, 6.72, 11.07], [0.13, 11.27, 9.47], [8.82, 1.68, 9.52], [1.73, 11.04, 11.57], [10.88, 8.99, 10.62], [4.44, 9.23, 5.27], [5.56, 7.11, 6.27], [1.68, 4.04, 6.41], [11.0, 11.28, 2.22], [7.4, 5.29, 11.27], [7.4, 1.32, 7.32], [3.36, 6.07, 5.17], [6.18, 9.4, 7.32], [7.08, 0.03, 10.59], [3.42, 2.0, 7.85], [9.24, 10.14, 3.99], [2.38, 3.9, 9.56], [11.17, 3.8, 5.14], [1.57, 2.64, 3.79], [1.23, 5.32, 3.69], [7.35, 0.27, 4.49], [6.83, 8.26, 10.59], [8.62, 6.19, 7.95], [11.4, 9.25, 6.59], [11.63, 9.33, 3.87], [3.69, 8.3, 7.65], [10.2, 7.46, 5.14], [3.15, 3.96, 1.6], [6.72, 3.2, 9.22], [11.04, 0.14, 4.87], [8.74, 3.54, 7.54], [5.77, 5.78, 4.1], [1.96, 1.31, 9.92], [11.68, 2.05, 7.09], [0.24, 7.29, 0.77], [7.86, 4.14, 3.79], [2.0, 10.27, 5.29], [6.97, 6.94, 1.72], [0.37, 3.6, 0.28], [1.2, 7.45, 5.17], [9.29, 10.67, 9.14], [11.04, 3.9, 2.72], [2.07, 7.77, 9.65]], "Si": [[5.29, 8.11, 11.14], [10.77, 3.47, 1.19], [2.15, 6.56, 4.17], [4.94, 5.78, 5.52], [3.48, 10.58, 4.81], [9.02, 5.28, 11.13], [6.33, 4.33, 3.4], [10.76, 10.71, 3.79], [10.59, 7.87, 0.15], [3.06, 8.9, 9.11], [9.53, 4.89, 8.14], [11.51, 8.36, 5.24], [7.83, 2.44, 8.34], [4.98, 8.6, 6.69], [4.56, 3.42, 2.06], [0.54, 3.85, 3.87], [8.59, 0.17, 10.11], [6.26, 5.86, 0.72], [0.14, 3.62, 6.66], [10.59, 10.49, 10.2], [3.09, 2.47, 9.35], [7.96, 10.95, 3.4], [9.81, 0.35, 1.31], [1.77, 11.35, 10.01]]}}, "density": {"method": "The volume that VASP's r²SCAN+rVV10 gave after the learned potential's quench.", "known_error": "It was 4% from the measured density (root mean square) in 45 oxide glasses and dense films.", "g_per_cm3": 4.03}, "thermal_conductivity": {"method": "Calculated by the harmonic theory of Allen and Feldman, in r²SCAN+rVV10 without spin, by our plane-wave PAW DFT code. That relaxed the cell's atoms again at its volume, to 0.003 eV/Å, and found its force constants by perturbation theory, at 500 eV and Γ. They were interpolated to 4×4×4 wavevectors, with the long-ranged forces of the Born charges. A mode's diffusivity sums its couplings to the others by the heat flux, and we gave that sum's delta function a Gaussian's standard deviation of 1.2 meV, which is four spacings of the lower half of the modes. The modes have Bose–Einstein statistics, and the structure is frozen at every temperature. Anharmonicity, the long free paths of sound waves, any electrons' heat and a film's interfaces are left out.", "known_error": "It usually reads low, and it failed its check on films. For about 55 bulk oxide glasses at room temperature, it gave a median 0.8 of the measured value, and 0.65 to 1.1 for eight in ten. About a quarter of those were measured as diffusivities, which we multiplied by our own heat capacities. For 19 oxide and nitride films the median was 0.8 too, but that range was 0.5 to 1.6, and it predicted the changes between one laboratory's films no better than assuming none. In–Zn and In–Ga–Zn oxides read 0.45 to 0.75, and no oxide of Hf or Zr could be checked. Other temperatures are nearly unchecked, and the cold values can be much lower still, as Si₃N₄'s was at 100 K.", "cautions": ["Some of these results are doubtful; see the notes after them."], "at_300_k_w_per_m_k": 0.57, "along_x_y_and_z_at_300_k_w_per_m_k": [0.539, 0.627, 0.544], "by_temperature_w_per_m_k": {"100 K": 0.334, "150 K": 0.425, "200 K": 0.489, "250 K": 0.535, "300 K": 0.57, "400 K": 0.618, "500 K": 0.648, "600 K": 0.668}, "notes_on_the_results": {"cautions": ["In this cell, some interpolated modes away from Γ are imaginary, and are left out."]}}, "dielectric_response": {"method": "Perturbation theory in r²SCAN+rVV10 by our DFT code, on a shifted 2×2×2 mesh, with the ions' part from the harmonic modes at Γ. One soft mode can dominate that part in a cell.", "known_error": "These weren't themselves checked against measurements. In 356 oxide cells both constants were a median 2% above those of a method in VASP, whose static constant erred by about 25% against measured oxides. That one was 1.6 to 1.8 times too high for five of nine films with much La or Zr, and only 0.4 to 0.6 of the four highest measured constants, those of Nb₂O₅, SrTa₂O₆, LaLuO₃ and a bismuth borate.", "electronic_dielectric_constant": 2.99, "static_dielectric_constant": 10.7, "mean_born_charges_e": {"Ba": 2.68, "La": 3.8, "N": -2.26, "O": -1.92, "Si": 3.09}}, "run_times": ["r²SCAN+rVV10 relaxation, perturbation theory with a field and Allen–Feldman sums in our DFT code (103 atoms): 621 s on 16 vCPUs (AMD EPYC)."]}